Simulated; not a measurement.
{"formula": "CuInTe2", "space_group": "P-4m2", "property": "spin–orbit splittings at the band edges", "method": {"name": "r²SCAN with spin–orbit coupling", "program": "dft", "known_error": "In our tests on 11 semiconductors with no atom heavier than tellurium, r²SCAN's split-off energies were typically 5% under the measured ones (in Carrier and Wei, arXiv:cond-mat/0403409), while its gaps are usually too narrow, and its spin splittings have had only one test against measurement (Sakano et al., arXiv:1205.3005)."}, "notes": ["The bands, and so the gap, were made self-consistent with spin–orbit coupling, with no atom moved.", "The remaining notes are on the crystal's structure and ground state.", "The ground state's two gaps alone don't show whether spin–orbit coupling has inverted the bands.", "r²SCAN+rVV10 puts Cu's and Ag's filled d levels too high, so such a compound's gap is typically 0.6 to 1.1 eV too narrow, and can close.", "With spin–orbit coupling a gap in r²SCAN+rVV10 is usually too narrow, unless the bands are inverted, so it needn't be nearer the real one than the gap without."], "caution": "Some of these results are doubtful; see the notes after them.", "values": {"r²SCAN_gap_without_the_coupling_eV": 0.36, "r²SCAN_gap_with_the_coupling_eV": 0.19, "valence_top_at": "Γ", "conduction_bottom_at": "Γ", "valence_split_off_energy_eV": 0.5, "valence_spin_splitting_meV": 0, "valence_spin_splitting_coefficient_α_eV_Å": 0.15, "conduction_spin_splitting_meV": 0, "conduction_spin_splitting_coefficient_α_eV_Å": 0.11}, "measured": ["Measured on CuInTe2 (I-42d): band gap 0.95 eV.", "Measured on CuInTe2 (I-42d): band gap 0.96 eV (approximate).", "Measured on InCuTe2 (I-42d): band gap 1.06 eV."], "structure": {"cell": {"a": 4.39, "c": 6.194}, "sites": [["Cu", "1a", 0, 0, 0], ["In", "1c", 0.5, 0.5, 0.5], ["Te", "2g", 0, 0.5, 0.217]], "relaxed_in": "r²SCAN+rVV10", "starting_structure": "a calculated one from the Materials Project"}, "ground_state": {"method": "r²SCAN+rVV10", "program": "dft", "energy_above_hull_meV_per_atom": 0, "magnetic_order": "none"}, "notes_on_the_results": {"notes": ["In so narrow a gap the coupling may have inverted the bands, which this calculation doesn't check.", "r²SCAN's gap with the coupling, 0.19 eV, is well under HSE06's with spin–orbit coupling, 0.63, which can make the spin splittings many times too large.", "Without the coupling, the valence edge at Γ has three levels within 30 meV. With it, the second pair of levels there lies 27 meV lower than the first, and the third 511 meV lower. That fits one threefold level which the crystal field has split, with a split-off energy of 497 meV, though the levels' orbitals weren't examined.", "Without the coupling, the conduction edge isn't a threefold level that lies clear of the other bands, so it gets no split-off energy.", "Spins at the valence edge: the band's two branches lie within 1 meV of each other. Near Γ they part by 2αk, with a linear coefficient α of 0.15 eV Å across [0 0 1] and next to nothing along it. The two branches carry next to no spin. What they have is about 2% of a full spin, and its share on one axis, 50%, doesn't count.", "Spins at the conduction edge: the band's two branches lie within 1 meV of each other. Near Γ they part by 2αk, with a linear coefficient α of 0.11 eV Å across [0 0 1] and next to nothing along it. The spins turn the opposite way to k as k goes round the point, in Dresselhaus's pattern. Their component along any one axis makes up at most 50% of their squared length, with each direction of k weighted by its splitting squared. By the same measure, Rashba's pattern makes up 0%."]}, "run_times": {"this_property": ["r²SCAN single point, 2 runs (4 atoms): 5 s (72 k-points) and 8 s (288 k-points) on 4 vCPUs (AMD EPYC).", "r²SCAN single point with band energies, 3 runs (4 atoms, 245 k-points): from 6 s (bands at 3 k-points) to 13 s (bands at 100 k-points) on 4 vCPUs (AMD EPYC), summing to 26 s.", "r²SCAN+SOC single point with band energies (4 atoms, 108 k-points, with a search for the band edges over many further k-points): 13 s on 16 vCPUs (AMD EPYC).", "Together these used 6.1 vCPU-minutes."]}}